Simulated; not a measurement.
{"formula": "MgSiAsP", "space_group": "I2_12_12_1", "property": "point defect", "of": {"defect": "Li on Mg's site"}, "method": {"name": "r²SCAN supercell at one k-point, searched from several starting structures in PBEsol, corrected for its size, and set against HSE06's band edges", "program": "VASP 6.6.1, with our DFT code for the band edges and the permittivity, and pydefect 0.10.1 for the correction", "known_error": "Twenty-four acceptors' levels were 0.26 eV from measured ones on average, and mostly too deep; formation energies were 0.5 eV off for Schottky and Frenkel pairs, nearly all in halides, and a like calculation of neutral oxygen vacancies was 0.8 eV off."}, "notes": ["Charges from +1 to −1 were calculated, in a supercell of 48 atoms whose images lie 10.6 Å apart. There, at one mean-value k-point, away from Γ, VASP relaxed nine defect structures with PBEsol, and then, with r²SCAN, the best at each charge that the defect held. A relaxation stops, often at its first step in the second functional, once it is predicted to gain under 4 meV more in the first or 8 meV in the second, and that gain is counted. One that runs out of steps may have up to 50 meV left. The size correction (after Kumagai and Oba) uses a static permittivity of 10.3 to 10.7 by axis.", "The remaining notes are on the crystal's structure and ground state.", "The gap in r²SCAN is typically 20 to 30% too narrow, by our tests."], "caution": "Some of these results are doubtful; see the notes after them.", "values": {"host_band_gap_eV": 1.89, "stable_charges": [0, -1], "transition_levels": [{"charges": "0/-1", "above_valence_band_eV": 0.14, "below_conduction_band_eV": 1.75, "kind": "probably a shallow acceptor"}], "formation_energy_with_fermi_level_at_valence_band_top_eV": {"+1": 1.45, "0": 1.37, "-1": 1.51}, "formation_energy_with_fermi_level_in_mid_gap_eV": 0.56, "growth_for_these_energies": {"favours_the_defect": "most", "chemical_potentials_from_elements_at_0_K_eV": {"Li": -1.25, "Mg": -1.35}, "in_equilibrium_with": ["solid MgSiAs₂ from the Materials Project", "solid SiAs (structure by analogy)", "solid SiAs₂ from the Materials Project", "solid LiMgAs from the Materials Project"]}, "unpaired_electrons": {"0": 1, "-1": 0}}, "structure": {"cell": {"a": 5.78, "b": 5.853, "c": 10.44}, "sites": [["Mg", "4c", 0, 0.25, 0.1172], ["Si", "4c", 0, 0.25, 0.621], ["As", "4a", 0.2838, 0, 0.25], ["P", "4b", 0.25, 0.5452, 0]], "relaxed_in": "r²SCAN", "starting_structure": "a calculated one, made by putting other elements into a structure from the Materials Project or the Crystallography Open Database and relaxing it with the learned potential PET-OMat"}, "ground_state": {"method": "r²SCAN", "program": "our DFT code", "energy_above_hull_meV_per_atom": 5, "magnetic_order": "none"}, "notes_on_the_results": {"notes": ["Aligned by the mean electrostatic potential, HSE06's valence-band top lies 0.27 eV below r²SCAN's, and its conduction-band bottom 0.06 eV above r²SCAN's, whose gap is 1.56 eV with the supercell's settings. Unless it is said below, a deep level stays put while those edges move, so its depth changes by that edge's shift.", "No positive state was found to be stable in the gap (though the crossing (+1/0) lies only 0.08 eV inside the valence band). At a charge of 0 the hole has a wide orbital made of the band's own states, so that hole's energy is counted from the valence-band top, and moves with it from r²SCAN to HSE06.", "At a charge of −1, it has 2 P at 2.48 Å and 2 As at 2.51 Å, where Mg had 2 P at 2.56 Å and 2 As at 2.60 Å. At a charge of 0, with one unpaired electron and 48% of the atoms' spin on two P and two As, it has 2 P at 2.48 to 2.51 Å and 2 As at 2.51 to 2.56 Å, where Mg had 2 P at 2.56 Å and 2 As at 2.60 Å.", "At a charge of +1 it or the atoms near it can rearrange, but the best such structure that was found misses being stable by 0.08 eV where it comes nearest: it has 2 P at 2.43 to 2.53 Å and 2 As at 2.52 Å, where Mg had 2 P at 2.56 Å and 2 As at 2.60 Å, and 2 P atoms have moved 0.8 Å off their sites, and two P have formed a bond of 2.31 Å.", "These energies put the crystal 5 meV per atom above its competing phases of other formulas, which is within the functional's error, so it is taken as level with them, which narrows the chemical potentials' range or fixes them.", "With the Fermi level less than 0.38 eV below the conduction-band bottom its energy is below zero, so it would form until it had pushed the Fermi level back.", "The level (0/−1) is probably shallow, since nearly all of its depth is the correction for the cell's size. Only the nearest neighbours are listed, so longer bonds may be left out."]}, "run_times": {"this_property": ["Our DFT code, r²SCAN single point (8 atoms, 72 k-points): 10 s on 4 vCPUs (AMD EPYC).", "Our DFT code, HSE06 single point with band energies (8 atoms, 4×4×4 k-mesh, bands at 3 k-points): 42 s on 16 vCPUs (AMD EPYC).", "Our DFT code, r²SCAN single point with band energies (8 atoms, 5×5×5 k-mesh, bands at 4 k-points): 11 s on 4 vCPUs (AMD EPYC).", "Our DFT code, r²SCAN DFPT Γ-point phonons, permittivity and Born charges with their ground state (8 atoms, 96 k-points, further k-points of its own for the field's response): 31 s on 16 vCPUs (AMD EPYC).", "pydefect, finite-size charge corrections, 8 runs: 2 s each on 4 vCPUs (AMD EPYC), summing to 16 s.", "Its runs, timed or not, include those on the perfect crystal, and any on an element, but not those behind its hull of competing phases."]}}